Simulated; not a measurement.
{"formula": "Ga2Te2S", "space_group": "Imm2", "property": "band gap under pressure", "method": {"name": "r²SCAN+rVV10, from cells of slightly less and more volume with the shape and atoms relaxed, at 0 K", "program": "dft", "known_error": "In our tests of r²SCAN on nine mostly stiff crystals without moments, the gap's dE/d ln V was on average 1.0 eV from the measured one and its dE/dP 7 meV per GPa, though a soft crystal's error per GPa can be many times that."}, "notes": ["The slopes leave out spin–orbit coupling, which can change them.", "The remaining notes are on the crystal's structure and ground state.", "The gap in r²SCAN+rVV10 is typically 20 to 30% too narrow, by our tests.", "With spin–orbit coupling a gap in r²SCAN+rVV10 is usually too narrow, so it needn't be nearer the real one than the gap without."], "caution": "Some of these results are doubtful; see the notes after them.", "values": {"gap_slope_with_pressure_meV_per_GPa": -105, "gap_slope_with_log_volume_eV": 3.01, "least_direct_gap_slope_with_log_volume_eV": null, "hydrostatic_bulk_modulus_GPa": 28.6}, "structure": {"cell": {"a": 4.109, "b": 11.98, "c": 5.752}, "sites": [["Ga", "4d", 0, 0.1501, 0], ["Te", "4d", 0, 0.3463, 0.2066], ["S", "2a", 0, 0, 0.2287]], "relaxed_in": "r²SCAN+rVV10", "starting_structure": "a calculated one, made by putting other elements into a structure from the Materials Project or the Crystallography Open Database and relaxing it with the learned potential PET-OMat"}, "ground_state": {"method": "r²SCAN+rVV10", "program": "dft", "energy_above_hull_meV_per_atom": 35, "band_gap_eV": 1.72, "band_gap_with_spin_orbit_eV": 1.56, "magnetic_order": "none"}, "notes_on_the_results": {"notes": ["With 2% less and more volume (steps of 0.02 in ln V), and the shape and atoms relaxed, the pressure changes by +0.61 and −0.53 GPa, which is a bulk modulus of 28.6 GPa. Each 1% of volume changes a by 0.22%, b by 0.17% and c by 0.61%.", "The r²SCAN+rVV10 gap changes by −63 meV when squeezed and by +57 meV when stretched, so dE/d ln V is 3.01 eV and dE/dP is −105.4 meV per GPa.", "The least direct gap changes by −5 meV when squeezed and by −31 meV when stretched. Those make no single slope. The squeezed side alone gives a dE/d ln V of 0.27 eV and the stretched side −1.53, and neither counts as a result."]}, "run_times": {"this_property": ["r²SCAN+rVV10 relaxation in a fixed cell, 3 runs (5 atoms, 320 k-points): from 17 s (3 steps) to 35 s (4 steps) on 4 vCPUs (Intel Xeon 6975P-C), summing to 76 s.", "r²SCAN+rVV10 relaxation in a fixed cell (5 atoms, 320 k-points, 4 steps): 14 s on 16 vCPUs (AMD EPYC).", "r²SCAN+rVV10 relaxation in a fixed cell, 2 runs (5 atoms, 320 k-points): 7 s (1 step) and 11 s (4 steps) on 16 vCPUs (AMD EPYC).", "r²SCAN+rVV10 single point with band energies, 3 runs (5 atoms, 64 k-points, bands at 31 k-points): 7 to 9 s each on 4 vCPUs (AMD EPYC), summing to 24 s.", "Together these used 15 vCPU-minutes."]}}